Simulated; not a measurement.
{"formula": "LaPdSi", "space_group": "P2_1/c", "property": "orbital make-up of the electronic states", "method": {"name": "r²SCAN, with Löwdin's projections of the states", "program": "our DFT code", "known_error": "In our tests on 61 crystals, our DFT code and VASP agreed within 0.05 eV on a centre and 1 point on a share nine times in ten, but another choice of orbitals often changes a share by 10 to 60% of itself, and typically moves a centre by 0.1 eV, or by 0.3 for an early metal's d and 0.7 for a metal's p."}, "notes": ["Our DFT code projects the states on free atoms' orbitals, made orthogonal by Löwdin's method, and our own script averages over energy, so counts and shares are approximate.", "A shell's centre is the mean energy of the middle 80% of its filled states, over all its element's atoms, and its marks are the means around their 10% and 90% points. Its count includes its share of the bonds, so a formally empty shell has one too.", "Energies are from the Fermi level, and states are counted down to −12 eV, or −17 for La 5d and Si 3p. A shell may have gaps between its marks, so its centre is a mean and needn't be a level. Weight in a distant band can pull a mark far out, and the centre too.", "Densities of states are of both spins, and are converged to about 5%, except beside narrow peaks and in dips. Those at the Fermi level are averaged over about 0.1 eV, so beside a steep edge they take in its tail.", "The rest of the states lies in shells that aren't named, such as most elements' outer s, or in no orbital, as between the atoms. Most metals' empty p shells aren't projected on, so their neighbours' counts and shares take in part of that weight.", "The d shell of La is wide enough to take in part of the neighbours' states, so its weight in the filled states and at the Fermi level can be too high.", "The f shell of La is empty in the free atom, so its count is mixed in from other states, and its weight in the filled states and at the Fermi level depends much on the projection."], "values": {"filled_shells": {"La 5d": {"electrons_per_atom": 2.1, "centre_eV": -2.5, "lower_mark_eV": -6.6, "upper_mark_eV": -0.4}, "La 4f": {"electrons_per_atom": 0.2, "centre_eV": -1.95, "lower_mark_eV": -4.7, "upper_mark_eV": -0.3}, "Pd 4d": {"electrons_per_atom": 9.2, "centre_eV": -3.62, "lower_mark_eV": -4.7, "upper_mark_eV": -2.3}, "Si 3p": {"electrons_per_atom": 2.9, "centre_eV": -2.58, "lower_mark_eV": -5.0, "upper_mark_eV": -0.5}}, "states_at_the_fermi_level_per_eV_per_atom": 0.39, "mean_states_per_eV_per_atom_in_ranges_from_the_fermi_level": {"−1.5 to 0 eV": 0.56, "−0.3 to 0 eV": 0.45, "0 to 0.3 eV": 0.36, "0 to 1.5 eV": 0.57}, "shares_at_the_fermi_level_percent": {"La 5d": 37, "Si 3p": 32, "Pd 4d": 17, "La 4f": 5, "the rest": 9}, "states_at_the_fermi_level_per_eV_per_atom_of_its_element": {"La 5d": 0.44, "La 4f": 0.059, "Pd 4d": 0.2, "Si 3p": 0.38}}, "structure": {"cell": {"a": 10.954, "b": 5.986, "c": 7.947, "beta": 92.7}, "sites": [["La", "4e", 0.1299, 0.1327, 0.3291], ["La", "4e", 0.3597, 0.6382, 0.4699], ["Pd", "4e", 0.1709, 0.6092, 0.1811], ["Pd", "4e", 0.4463, 0.1002, 0.3433], ["Si", "4e", 0.0786, 0.6291, 0.4684], ["Si", "4e", 0.3605, 0.1408, 0.6313]], "relaxed_in": "r²SCAN", "starting_structure": "a calculated one from the Materials Project"}, "ground_state": {"method": "r²SCAN", "program": "our DFT code", "energy_above_hull_meV_per_atom": 0, "magnetic_order": "none"}, "notes_on_the_results": {"notes": ["Within 1.5 eV of the Fermi level the density of states, per eV and atom and averaged over about 0.1 eV, is highest (0.76) at +0.60 eV. Within 1.5 eV of the Fermi level it is lowest (0.35) at +0.20 eV."]}, "run_times": {"this_property": ["Our DFT code, r²SCAN single point with density of states (24 atoms, 120 k-points, 594-point k-mesh for the density of states): 3.4 min on 16 vCPUs (Intel Xeon)."]}}